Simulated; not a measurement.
{"formula": "WMoRh", "space_group": "I4mm", "property": "optical response and colour of a metal", "method": {"name": "r²SCAN", "program": "dft", "known_error": "In our tests on 21 metals, its reflectance near 633 nm missed the measured one by 4 percentage points in the median, but by 19 to 28 in copper, TiN and AuAl₂, and in an earlier test by 38 in VN."}, "notes": ["The spectrum is that of independent particles, without local fields or spin–orbit coupling. The free electrons' damping isn't calculated, but taken as 0.1 eV. The transitions between bands are smeared by 0.1 eV, and their lifetimes, which would smooth peaks and dips, are left out.", "A reflectance is a flat surface's at normal incidence, and the colour is that of its mirror reflection in daylight. They and ε are means over polarisations. The film is free-standing and has that mean ε, and the sunlight is AM1.5G. The sphere is far smaller than the wavelength, and a value for a range is a mean over photon energy.", "The lowest plasmon is taken as the first energy at which ε₁ rises through zero with an ε₂ under 2, or under 5 if that zero is sharp."], "values": {"unscreened_plasma_energy_of_free_electrons_eV": 6.1, "least_unscreened_plasma_energy_over_polarisations_eV": 5.57, "polarisation_of_plasmon_and_onset": "across c", "lowest_plasmon_eV": null, "interband_onset_eV": null, "reflectance_percent": {"450 nm": 63, "550 nm": 62, "633 nm": 64, "650 nm": 64}, "permittivity_at_633_nm": {"ε1": -1.1, "ε2": 36}, "interband_ε2": {"0.5 eV": 43, "0.75 eV": 46, "1 eV": 44, "1.25 eV": 54, "1.5 eV": 55, "2 eV": 35, "3 eV": 26, "5 eV": 13}, "plasmonic_quality_−ε1/ε2_at_633_nm": 0.03, "colour_CIELAB": {"L*": 84, "a*": 0, "b*": 0, "C*": 0}, "sunlight_absorbed_by_an_opaque_piece_percent": 34, "daylight_through_a_10_nm_film_percent": 11, "width_of_hyperbolic_range_eV": 0.0, "absorption_of_a_small_sphere_in_water_um2_per_um3": {"400 to 700 nm": 8.1, "700 to 1350 nm": 2.8}, "mean_interband_ε2_from_800_to_2500_nm": 49}, "structure": {"cell": {"a": 2.71, "c": 12.291}, "sites": [["W", "2a", 0, 0, 0], ["Mo", "2a", 0, 0, 0.3181], ["Rh", "2a", 0, 0, 0.6582]], "relaxed_in": "r²SCAN", "starting_structure": "a calculated one from the Alexandria database"}, "ground_state": {"method": "r²SCAN", "program": "dft", "energy_above_hull_meV_per_atom": 102, "magnetic_order": "none"}, "notes_on_the_results": {"notes": ["The free electrons' plasma energy is 6.10 eV (6.3 across c and 5.6 along c). The plasmon is given for light polarised across c, where the crystal conducts best. That polarisation's ε₁ first rises through zero at 0.85 eV, but with an ε₂ of 42 that is too damped to count as a plasmon. That polarisation has no plasmon up to 24 eV.", "Up to 8 eV, the mean ε₂ of the transitions between bands has a local peak of 62 at 1.4 eV. For light polarised across c, the ε₂ of the transitions between bands is already over 1 at 0.3 eV, the lowest energy that is looked at, so no onset is given.", "At 633 nm, by axis, ε is −6.9 + 39i across c and 11 + 31i along c. Depending on the polarisation, it reflects 67% across c and 57% along c, a contrast of 10 points.", "The absorption of a small sphere of it in water has no strong, clear peak between 0.5 and 5 eV, but rises to 32 μm² per μm³ by 5 eV. The sphere's plasmon needs ε₁ near −3.5 and a small ε₂.", "From 1.57 eV to 2.30 eV, ε₁ is negative for one polarisation and positive for another, and that is the widest of several such stretches. But to count as hyperbolic it has to be larger in size than ε₂ in both, and no such range is 0.05 eV wide. Within that stretch it comes nearest at 1.92 eV, where ε is −7.2 + 41i across c and 9.3 + 31i along c.", "The remaining notes are on the crystal's structure and ground state.", "The crystal's relaxation began in space group Fmm2 with 3 atoms in the primitive cell, and ended within 0.03 Å of the higher symmetry of space group I4mm."]}, "run_times": {"this_property": ["r²SCAN single point with independent-particle optics (3 atoms, 1,600 k-points, 54 bands, k·p interpolation between the k-points): 90 s on 4 vCPUs (Intel Xeon)."]}}